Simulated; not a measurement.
{"formula": "Ba2Au3Sn4Ge", "space_group": "P-4m2", "property": "orbital make-up of the electronic states", "method": {"name": "r²SCAN, with Löwdin's projections of the states", "program": "our DFT code", "known_error": "In our tests on 61 crystals, our DFT code and VASP agreed within 0.05 eV on a centre and 1 point on a share nine times in ten, but another choice of orbitals often changes a share by 10 to 60% of itself, and typically moves a centre by 0.1 eV, or by 0.3 for an early metal's d and 0.7 for a metal's p."}, "notes": ["Our DFT code projects the states on free atoms' orbitals, made orthogonal by Löwdin's method, and our own script averages over energy, so counts and shares are approximate.", "A shell's centre is the mean energy of the middle 80% of its filled states, over all its element's atoms, and its marks are the means around their 10% and 90% points. Its count includes its share of the bonds, so a formally empty shell has one too.", "Energies are from the Fermi level, and states are counted down to −12 eV, or −17 for Ba 5p, Sn 5s, Sn 5p, Ge 4s and Ge 4p. A shell may have gaps between its marks, so its centre is a mean and needn't be a level. Weight in a distant band can pull a mark far out, and the centre too.", "Densities of states are of both spins, and are converged to about 5%, except beside narrow peaks and in dips. Those at the Fermi level are averaged over about 0.1 eV, so beside a steep edge they take in its tail.", "The rest of the states lies in shells that aren't named, such as most elements' outer s, or in no orbital, as between the atoms. Most metals' empty p shells aren't projected on, so their neighbours' counts and shares take in part of that weight.", "The empty d shell of Ba is projected on for the shares, and not for the counts.", "The d shell of Ba is wide enough to take in part of the neighbours' states, so its weight at the Fermi level can be too high.", "These states are calculated without spin–orbit coupling, which would split Au 5d, Ba 5p and Sn 5p."], "values": {"filled_shells": {"Ba 5p": {"electrons_per_atom": 6.0, "centre_eV": -13.9, "lower_mark_eV": -14.0, "upper_mark_eV": -13.4}, "Au 5d": {"electrons_per_atom": 9.7, "centre_eV": -4.89, "lower_mark_eV": -5.8, "upper_mark_eV": -3.6}, "Sn 5s": {"electrons_per_atom": 1.6, "centre_eV": -7.3, "lower_mark_eV": -9.9, "upper_mark_eV": -2.3}, "Sn 5p": {"electrons_per_atom": 3.0, "centre_eV": -2.95, "lower_mark_eV": -7.1, "upper_mark_eV": -0.5}, "Ge 4s": {"electrons_per_atom": 1.6, "centre_eV": -8.34, "lower_mark_eV": -10.6, "upper_mark_eV": -2.9}, "Ge 4p": {"electrons_per_atom": 2.9, "centre_eV": -3.39, "lower_mark_eV": -8.2, "upper_mark_eV": -0.8}}, "states_at_the_fermi_level_per_eV_per_atom": 0.44, "mean_states_per_eV_per_atom_in_ranges_from_the_fermi_level": {"−1.5 to 0 eV": 0.46, "−0.3 to 0 eV": 0.37, "0 to 0.3 eV": 0.33, "0 to 1.5 eV": 0.31}, "shares_at_the_fermi_level_percent": {"Sn 5p": 48, "Ba 5d": 19, "Au 5d": 8, "Ge 4p": 7, "Sn 5s": 6, "Ge 4s": 1, "the rest": 10}, "states_at_the_fermi_level_per_eV_per_atom_of_its_element": {"Ba 5d": 0.42, "Au 5d": 0.13, "Sn 5s": 0.07, "Sn 5p": 0.54, "Ge 4s": 0.049, "Ge 4p": 0.31}}, "structure": {"cell": {"a": 4.884, "c": 11.114}, "sites": [["Ba", "2g", 0, 0.5, 0.2437], ["Au", "1a", 0, 0, 0], ["Au", "2g", 0, 0.5, 0.6282], ["Sn", "1c", 0.5, 0.5, 0.5], ["Sn", "1d", 0, 0, 0.5], ["Sn", "2g", 0, 0.5, 0.8742], ["Ge", "1b", 0.5, 0.5, 0]], "relaxed_in": "r²SCAN", "starting_structure": "a calculated one from the Alexandria database"}, "ground_state": {"method": "r²SCAN", "program": "our DFT code", "energy_above_hull_meV_per_atom": 13, "magnetic_order": "none"}, "notes_on_the_results": {"notes": ["Within 1.5 eV of the Fermi level the density of states, per eV and atom and averaged over about 0.1 eV, is highest (0.55) at −1.05 eV. Within 1.5 eV of the Fermi level it is lowest (0.24) at +0.60 eV."]}, "run_times": {"this_property": ["Our DFT code, r²SCAN single point with density of states, 2 runs (10 atoms, 196 k-points, 1,176-point k-mesh for the density of states): 36 to 45 s each on 16 vCPUs (AMD EPYC).", "Of these, the runs added for the analysis of the shells (methods run: r²SCAN) used 9.6 vCPU-minutes.", "Of these, the runs added for the analysis of the Fermi level (methods run: r²SCAN) used 12 vCPU-minutes.", "A calculation may also rest on runs that weren't added for it."]}}